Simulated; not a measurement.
{"formula": "ZnSiO3", "space_group": "Ibam", "property": "band gap", "method": {"name": "HSE06, without phonons or spin–orbit coupling, but for the values that name the coupling", "program": "dft"}, "notes": ["Coordinates of k are in the reciprocal axes of the conventional cell."], "structure": {"cell": {"a": 9.385, "b": 9.628, "c": 5.469}, "sites": [["Zn", "8g", 0, 0.1887, 0.25], ["Si", "8j", 0.2085, 0.4179, 0], ["O", "8f", 0.3345, 0, 0.25], ["O", "8j", 0.1189, 0.2742, 0], ["O", "8j", 0.12, 0.8962, 0]], "relaxed_in": "r²SCAN", "starting_structure": "a calculated one from the Materials Project"}, "values": {"band_gap_eV": 5.71, "gap_type": "indirect", "valence_top_at": "zone-boundary point k = (0, 0.5, 0.5)", "conduction_bottom_at": "Γ", "least_direct_gap_eV": 5.79, "least_direct_gap_at": "Γ", "band_gap_with_spin_orbit_eV": 5.7}, "ground_state": {"method": "r²SCAN", "program": "dft", "energy_above_hull_meV_per_atom": 39, "band_gap_eV": 4.34, "magnetic_order": "none"}, "notes_on_the_results": {"notes": ["The gap with spin–orbit coupling is HSE06's, less the 0.01 eV that the coupling takes from the gap in r²SCAN on this structure.", "The remaining notes are on the crystal's structure and ground state.", "Another structure of this formula, a measured one (COD 2106565) in space group C2/c, lies 11 meV per atom below the crystal."], "on_the_method": {"known_error": "In our tests on crystals other than halides to which it gave 4 to 6 eV, HSE06 missed 14 measured band gaps by 0.4 eV on average, nearly always too narrow, and 28 edges of absorption by as much, either way."}}, "run_times": {"this_property": ["HSE06 single point with band energies (20 atoms, 24 k-points, bands at 3 k-points): 21 s on 16 vCPUs (AMD EPYC).", "r²SCAN+SOC single point with band energies (20 atoms, 45 k-points, with a search for the band edges over many further k-points): 13 s on 16 vCPUs (AMD EPYC).", "Together these used 9.1 vCPU-minutes.", "Of these, the runs added for a study of the band edges with spin–orbit coupling (methods run: r²SCAN+SOC) used 3.5 vCPU-minutes.", "A calculation may also rest on runs that weren't added for it."]}}